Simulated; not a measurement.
{"formula": "WO3", "space_group": "P2_1/c", "property": "electronic permittivity and Born charges", "method": {"name": "HSE06 perturbation theory, with the ions held, on the structure from r²SCAN", "program": "dft", "known_error": "In our tests of HSE06 on 19 crystals without moments, the electronic permittivity was typically 2% from the measured one, and at worst 35% too low."}, "notes": ["Those differ slightly, which adds to the error of any difference between the runs, and can by itself fail a check.", "The indices and the reflectance, at normal incidence, hold well below the gap and above the vibrations, and the polarisability is by Clausius and Mossotti's relation. A single permittivity is a mean over directions, and the single index and the reflectance follow from the mean electronic permittivity. The principal indices are listed lowest first, and the birefringence is their spread.", "Tensors have x along a and y in the plane of a and b, and a Born tensor is that of the atom at its site's listed position, with a row for each direction of the field. An element's sites are numbered in the structure's order.", "The structure's stability wasn't tested in HSE06.", "The values leave out spin–orbit coupling.", "The remaining notes are on the crystal's structure and ground state.", "The gap in r²SCAN is typically 20 to 30% too narrow, by our tests."], "caution": "Some of these results are doubtful; see the notes after them.", "structure": {"cell": {"a": 7.341, "b": 7.554, "c": 10.603, "beta": 133.12}, "sites": [["W", "4e", 0.0331, 0.0301, 0.2807], ["W", "4e", 0.4688, 0.5255, 0.7168], ["O", "4e", 0.0229, 0.2406, 0.7353], ["O", "4e", 0.2134, 0.0106, 0.9951], ["O", "4e", 0.2238, 0.0355, 0.5055], ["O", "4e", 0.2787, 0.5339, 0.2787], ["O", "4e", 0.2801, 0.5336, 0.7807], ["O", "4e", 0.5026, 0.7405, 0.2206]], "relaxed_in": "r²SCAN", "starting_structure": "a measured one from the Crystallography Open Database"}, "values": {"electronic_permittivity": 4.89, "refractive_index": 2.21, "principal_refractive_indices": [2.092, 2.184, 2.35], "birefringence": 0.258, "reflectance_below_the_gap": 0.142, "electronic_polarisability_Å3_per_formula_unit": 7.23, "electronic_permittivity_tensor": [[5.52, 0, 0.03], [0, 4.77, 0], [0.03, 0, 4.38]], "born_charges_e": [{"site": "W1", "mean": 8.58, "tensor": [[10.07, -1.05, 0.9], [0.79, 8.3, -1.01], [-0.5, 0.21, 7.36]]}, {"site": "W2", "mean": 8.52, "tensor": [[10.06, -1.04, -0.79], [0.66, 8.21, 0.11], [0.63, 0.55, 7.28]]}, {"site": "O1", "mean": -2.8, "tensor": [[-1.34, 0.1, -0.11], [0.17, -6.04, -0.85], [0.07, -0.39, -1.03]]}, {"site": "O2", "mean": -2.48, "tensor": [[-1.23, 0.02, -0.23], [0.06, -1.05, 0.52], [-0.31, 0.27, -5.15]]}, {"site": "O3", "mean": -2.49, "tensor": [[-1.23, 0.04, 0.11], [-0.02, -0.98, 0.47], [0.2, 0.06, -5.28]]}, {"site": "O4", "mean": -3.3, "tensor": [[-7.53, 0.88, -0.99], [0.44, -1.25, 0.1], [-0.54, 0.12, -1.11]]}, {"site": "O5", "mean": -3.28, "tensor": [[-7.47, -0.88, 0.95], [-0.42, -1.26, 0.07], [0.51, 0.1, -1.11]]}, {"site": "O6", "mean": -2.75, "tensor": [[-1.33, 0.07, 0.15], [0.17, -5.94, 0.65], [-0.04, 0.34, -0.97]]}]}, "measured": ["Measured: electronic permittivity 5 (300 K).", "Measured: refractive index 2.5 (single crystal, 298 K, mean of principal indices, modified Chaulnes method).", "Measured: refractive index 2.3.", "Measured: size of the birefringence 0.42 (single crystal, 298 K, maximum birefringence, modified Chaulnes method)."], "ground_state": {"method": "r²SCAN", "program": "dft", "energy_above_hull_meV_per_atom": 0, "magnetic_order": "none"}, "notes_on_the_results": {"notes": ["The field's k-mesh was a little too coarse. So HSE06's response is corrected by two thirds of the change that r²SCAN shows from that mesh to a converged one, since HSE06's electronic permittivity changed by about that share in our tests. Uncorrected, the mean electronic permittivity is 4.82."]}, "run_times": {"this_property": ["HSE06 single point (32 atoms, 12 k-points): 23 s on 16 vCPUs (AMD EPYC).", "HSE06 DFPT permittivity and Born charges with their ground state (32 atoms, 12 k-points): 12 min on 32 vCPUs (Intel Xeon).", "r²SCAN DFPT permittivity and Born charges with their ground state (32 atoms, 12 k-points): 1.9 min on 16 vCPUs (AMD EPYC).", "r²SCAN DFPT permittivity and Born charges with their ground state (32 atoms, 36 k-points, 36-point k-mesh for the density and further k-points of its own for the field's response): 2.5 min on 16 vCPUs (AMD EPYC).", "Together these used 7.7 vCPU-hours."]}}